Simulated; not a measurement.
{"formula": "Ga2TeSe2", "space_group": "Cc", "property": "Seebeck coefficient against doping and temperature", "of": {"carriers": "holes"}, "method": {"name": "Boltzmann equation at a constant relaxation time, on HSE06's bands with spin–orbit coupling, as our own script fitted them to its levels and r²SCAN's", "program": "The DFT code and BoltzTraP2 26.3.1", "known_error": "In our only tests with gaps over 1 eV in r²SCAN, on three oxides and TiCoSb, whose gaps reach 2.2 eV, it fell short of all 14 measured coefficients, typically by a third."}, "notes": ["BoltzTraP2 interpolated the bands from 312 k-points that symmetry leaves distinct, and misses further points near the edges by about 1 meV.", "Each mass is that of one parabolic band with as many holes and the same conductivity or Seebeck coefficient.", "The values without an axis are for grains of all orientations side by side. In so low a symmetry the axes are the conductivity's principal ones, which are found anew at each doping and temperature.", "While one sign of carrier conducts, the coefficient depends on how the relaxation time changes with energy, and not on its length. The second set of values has scattering in proportion to the density of states, which in doped crystals missed measurements by more, nearly always falling short, and sometimes had the wrong sign.", "The highest power factor is sought among the dopings of 10¹⁷ to 10²¹ per cm³ that give the coefficient the carriers' own sign, and leave the Fermi level within 0.5 eV of the gap.", "Doping only moves the Fermi level in the static crystal's bands, which is crude at 10²¹ per cm³. Phonon drag and polarons are left out, and whether the crystal can be so doped or so heated isn't calculated.", "The remaining notes are on the crystal's structure and ground state.", "The gap in r²SCAN+rVV10 is typically 20 to 30% too narrow, by our tests."], "caution": "The crystal's structure or ground state is in some doubt; see the notes after the results.", "values": {"net_doping_per_cm3": [1e+18, 1e+19, 1e+20, 1e+21], "seebeck_coefficient_microvolt_per_K": {"300 K": [448, 258, 107, 42], "600 K": [565, 369, 191, 78], "900 K": [638, 441, 253, 108]}, "seebeck_coefficient_with_scattering_by_density_of_states_microvolt_per_K": {"300 K": [372, 184, 48, 4], "600 K": [479, 284, 110, 12], "900 K": [546, 349, 162, 30]}, "seebeck_coefficient_by_axis_microvolt_per_K": {"best conducting": {"300 K": [441, 250, 98, 38], "600 K": [551, 355, 177, 78], "900 K": [626, 429, 242, 110]}, "second": {"300 K": [463, 273, 121, 43], "600 K": [584, 388, 208, 74], "900 K": [651, 454, 263, 102]}, "third": {"300 K": [467, 277, 126, 49], "600 K": [593, 397, 216, 85], "900 K": [664, 466, 276, 116]}}, "conductivity_over_relaxation_time_1e18_per_ohm_m_s": {"300 K": [0.044, 0.42, 3.4, 21], "600 K": [0.033, 0.33, 3.0, 20], "900 K": [0.027, 0.27, 2.5, 18]}, "conductivity_over_relaxation_time_by_axis_1e18_per_ohm_m_s": {"best conducting": {"300 K": [0.089, 0.85, 6.5, 31], "600 K": [0.062, 0.61, 5.3, 31], "900 K": [0.047, 0.47, 4.3, 29]}, "second": {"300 K": [0.03, 0.29, 2.7, 21], "600 K": [0.026, 0.26, 2.5, 19], "900 K": [0.023, 0.23, 2.2, 17]}, "third": {"300 K": [0.012, 0.12, 1.2, 10], "600 K": [0.011, 0.11, 1.1, 9.6], "900 K": [0.01, 0.1, 1.0, 8.7]}}, "fermi_level_below_the_valence_band_top_eV": {"300 K": [-0.07, -0.01, 0.09, 0.3], "600 K": [-0.21, -0.09, 0.05, 0.28], "900 K": [-0.38, -0.2, -0.01, 0.26]}, "conductivity_mass_in_electron_masses": {"300 K": [0.65, 0.67, 0.82, 1.3], "600 K": [0.85, 0.86, 0.95, 1.4], "900 K": [1.1, 1.1, 1.1, 1.5]}, "seebeck_mass_in_electron_masses": {"300 K": [0.71, 0.72, 0.84, 1.4], "600 K": [0.87, 0.88, 0.95, 1.3], "900 K": [1.0, 1.0, 1.1, 1.3]}, "highest_power_factor_over_relaxation_time_1e10_W_per_m_K2_s": {"300 K": 4.0, "600 K": 12, "900 K": 22}, "doping_at_that_power_factor_per_cm3": {"300 K": 7e+19, "600 K": 5e+20, "900 K": 6e+20}, "seebeck_coefficient_at_that_power_factor_microvolt_per_K": {"300 K": 129, "600 K": 100, "900 K": 134}, "gap_of_these_bands_eV": 2.0}, "structure": {"cell": {"a": 11.899, "b": 7.017, "c": 7.638, "beta": 120.88}, "sites": [["Ga", "4a", 0, 0.0547, 0], ["Ga", "4a", 0.1673, 0.3934, 0.5057], ["Te", "4a", 0.0171, 0.4164, 0.1082], ["Se", "4a", 0.2065, 0.0895, 0.6528], ["Se", "4a", 0.3642, 0.4118, 0.1246]], "relaxed_in": "r²SCAN+rVV10", "starting_structure": "a calculated one from the Open Quantum Materials Database"}, "ground_state": {"method": "r²SCAN+rVV10", "program": "dft", "energy_above_hull_meV_per_atom": 26, "magnetic_order": "none"}, "notes_on_the_results": {"notes": ["The bands are r²SCAN's, corrected by a fit to HSE06's own levels at 37 k-points. Near the edges the fit misses a point that is left out of it by about 4 meV, on average.", "The bands have a gap of 2.00 eV, against a gap of 1.57 eV in r²SCAN with spin–orbit coupling.", "Within 0.3 eV of their top, the valence bands have maxima at Γ (one valley) and at Γ (one valley, 0.28 eV lower).", "The remaining notes are on the crystal's structure and ground state.", "The crystal lies 26 meV per atom above another structure of this formula, one from the Materials Project in space group I4_1md."]}, "run_times": {"this_property": ["r²SCAN single point, 2 runs (10 atoms): 8 s (36 k-points) and 24 s (144 k-points) on 4 vCPUs (AMD EPYC).", "r²SCAN single point with band energies (10 atoms, 36 k-points, bands at 77 k-points): 12 s on 16 vCPUs (AMD EPYC).", "r²SCAN single point with band energies (10 atoms, 36 k-points, bands at 5 k-points): 12 s on 4 vCPUs (AMD EPYC).", "r²SCAN+SOC single point with band energies, 7 runs (10 atoms, 36 k-points): from 7 s (bands at 7 k-points) to 2.4 min (bands at 84 k-points) on 16 vCPUs, summing to 7.0 min.", "Gaussian-process model of a hybrid's correction to the bands, 3 runs: 2 to 3 s each on 4 vCPUs (Intel Xeon), summing to 8 s.", "HSE06+SOC single point with band energies, 2 runs (10 atoms, 16 k-points, light settings): 5.0 min (bands at 18 k-points) and 6.0 min (bands at 12 k-points) on 16 vCPUs (Intel Xeon).", "BoltzTraP2, band interpolation and Boltzmann transport (10 atoms, 16 bands, 312 irreducible k-points): 19 s on 4 vCPUs (Intel Xeon).", "BoltzTraP2, band interpolation and search for valleys (10 atoms, 16 bands, 312 irreducible k-points): 15 s on 4 vCPUs (Intel Xeon).", "Together these used 4.9 vCPU-hours."]}}